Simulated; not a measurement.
{"formula": "Ti6NiSb2", "space_group": "P-62m", "property": "relaxed structure and formation energy", "method": {"name": "r²SCAN", "program": "dft", "known_error": "On magnetic metals in our tests, it missed measured formation enthalpies by 0.08 eV per atom and volumes by 2% on average. Its competing phases and elements may have used any of our builds. Put on one zero, their energies agreed within 0.13 meV per atom in nine of ten, but about one magnetic run in fifty ended in another state."}, "notes": ["A learned potential took the relaxation's first steps, and DFT finished it. No distortion of lower symmetry was looked for, except any that an order of spins or orbitals brings, so the crystal may be unstable against one.", "The values with spin–orbit coupling rest on a further run, with no atom moved and the spins started along c. All the others leave it out.", "The hull is built from a list of measured and predicted phases of these elements, in the same method. Most of those were relaxed by a learned potential and then loosely by DFT, which in a few left the potential's cell as it was.", "In our tests the cohesive energies of 22 transition metals missed by 0.4 eV per atom on average, and a compound carries its elements' errors in proportion.", "The states at the Fermi level are averaged over about 0.1 eV.", "A label such as Ti1 counts that element's sites, in the structure's order.", "The formation energy is relative to ω-Ti (lower in r²SCAN than its usual form), ferromagnetic fcc Ni and rhombohedral Sb.", "Our list of phases has no other structure of this formula, so none was compared."], "caution": "Some of these results are doubtful; see the notes after them.", "structure": {"cell": {"a": 7.238, "c": 3.463}, "sites": [["Ti", "3f", 0.3928, 0, 0], ["Ti", "3g", 0.7627, 0, 0.5], ["Ni", "1a", 0, 0, 0], ["Sb", "2d", "1/3", "2/3", 0.5]], "relaxed_in": "r²SCAN", "before_relaxation": {"source": "a calculated one from the Open Quantum Materials Database", "space_group": "P-62m", "cell": {"a": 7.259, "c": 3.439}, "sites": [["Ti", "3f", 0.3918, 0, 0], ["Ti", "3g", 0.7612, 0, 0.5], ["Ni", "1a", 0, 0, 0], ["Sb", "2d", "1/3", "2/3", 0.5]]}}, "values": {"formation_energy_eV_per_atom": -0.486, "energy_above_hull_meV_per_atom": 0, "cohesive_energy_eV_per_atom": 4.69, "band_gap_eV": 0.0, "states_at_fermi_level_per_eV_per_atom": 0.65, "unenhanced_sommerfeld_coefficient_mJ_per_K2_per_mol_of_atoms": 1.52, "density_g_per_cm3": 6.23, "volume_Å3_per_atom": 17.46, "magnetic_order": "antiferromagnetic", "kind_of_order_is_decided_in_this_method": true, "net_moment_μB_per_formula_unit": 0.0, "formation_energy_with_spin_orbit_eV_per_atom": -0.485, "band_gap_with_spin_orbit_eV": 0.0, "states_at_fermi_level_with_spin_orbit_per_eV_per_atom": 0.65, "dimensions_of_bonding": 3, "is_polar": false, "nearest_neighbours_Å": {"Ti–Ni": 2.44, "Ti–Sb": 2.82}, "neighbours": {"Ti1": "4 Sb at 2.82 Å, 1 Ni at 2.84 Å and 8 Ti (4 at 3.02, 2 at 3.19 and 2 at 3.46 Å)", "Ti2": "2 Ni at 2.44 Å (90° apart), 2 Sb at 2.82 Å and 10 Ti at 2.97 to 3.46 Å", "Ni": "9 Ti (6 at 2.44 and 3 at 2.84 Å)", "Sb": "9 Ti at 2.82 Å"}, "shortest_distances_of_other_pairs_Å": {"Ni–Ni": 3.46, "Sb–Sb": 3.46}, "lowest_mixture_of_other_formulas": [{"formula": "Ti3Sb", "space_group": "Pm-3n", "share_of_atoms": 0.518, "formation_energy_eV_per_atom": -0.444, "structure_is_from": "the Materials Project"}, {"formula": "Ti10NiSb5", "space_group": "I422", "share_of_atoms": 0.296, "formation_energy_eV_per_atom": -0.568, "structure_is_by_analogy": true}, {"formula": "TiNi", "space_group": "Cmcm", "share_of_atoms": 0.185, "formation_energy_eV_per_atom": -0.4, "structure_is_from": "the Materials Project"}], "energy_above_that_mixture_meV_per_atom": -13}, "notes_on_the_results": {"notes": ["The relaxed crystal is itself among the listed phases, one built by analogy with a form of Hf₆NiSb₂.", "Only some starts reach its moments, and DFT often gives such a metal moments that the real one lacks, so this one's may not be real.", "In its magnetic order, a distortion strains the crystal by up to 0.2%, which is averaged out in the structure that is given."]}, "run_times": {"relaxation_and_ground_state": ["The learned potential PET-OMat, first guess at the structure, which DFT may not use (9 atoms): 10 s on 4 vCPUs (AMD EPYC).", "r²SCAN single point, 18 runs (9 atoms): from 13 s (250 k-points, light settings) to 35 s (250 k-points, spin-polarised, light settings) on 4 vCPUs (AMD EPYC), summing to 7.4 min.", "r²SCAN single point, 4 runs (18 atoms, spin-polarised): from 21 s (5×5×5 k-mesh, light settings) to 2.0 min (512 k-points) on 16 vCPUs (AMD EPYC), summing to 3.8 min.", "r²SCAN relaxation, 2 runs (9 atoms, 275 k-points): 19 s (5 steps) and 26 s (6 steps) on 4 vCPUs (AMD EPYC).", "r²SCAN relaxation (18 atoms, 135 k-points, spin-polarised, 5 steps): 63 s on 16 vCPUs (AMD EPYC).", "r²SCAN single point with band energies (18 atoms, 512 k-points, bands at 141 k-points, spin-polarised): 2.1 min on 16 vCPUs (AMD EPYC).", "r²SCAN single point with density of states (18 atoms, 75 k-points, 600-point k-mesh for the density of states, spin-polarised): 52 s on 16 vCPUs (AMD EPYC).", "r²SCAN+SOC single point with density of states (18 atoms, 75 k-points, 600-point k-mesh for the density of states): 1.9 min on 16 vCPUs (AMD EPYC).", "Together these used 3.1 vCPU-hours."]}}